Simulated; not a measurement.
{"formula": "Ir2Ta9S6", "space_group": "P-62m", "property": "Mössbauer parameters", "of": {"nucleus": "193Ir"}, "method": {"name": "r²SCAN", "program": "dft", "known_error": "These runs use's own PAW data, which differ from the ground state's."}, "notes": ["Spin–orbit coupling is left out, which can move the gradients at and beside Ir and Ta. In our tests it moved some heavy elements' by next to nothing, and Bi's in Bi₂Se₃ by over half."], "structure": {"cell": {"a": 10.454, "c": 3.374}, "sites": [["Ir", "2c", "1/3", "2/3", 0], ["Ta", "3f", 0.4607, 0, 0], ["Ta", "6k", 0.1964, 0.7435, 0.5], ["S", "3f", 0.707, 0, 0], ["S", "3g", 0.2814, 0, 0.5]], "relaxed_in": "r²SCAN", "starting_structure": "a guess, made by putting other elements into another crystal's structure, and relaxing or resizing it with learned potentials"}, "values": {"sites": {"Ir": {"isomer_shift_mm_per_s": 2.4, "quadrupole_splitting_mm_per_s": 4.17, "Vzz_1e21_V_per_m2": 27.1, "asymmetry": 0, "Vzz_axis": "along c"}}}, "ground_state": {"method": "r²SCAN", "program": "dft", "energy_above_hull_meV_per_atom": 77, "magnetic_order": "none"}, "notes_on_the_results": {"notes": ["The parameters are for atoms at rest. Velocities are for the γ ray of 73 keV. The splitting has the sign of eQVzz, for the ground level's tabulated quadrupole moment Q of +751 mb (Stone, IAEA, INDC(NDS)-0833, 2021).", "At Ir, a coarser mesh of k-points changes the quadrupole splitting by 0.55 mm/s.", "By Löwdin's projections in the DFT code, Ir's d orbitals hold 7.81 electrons, and dxy + dx²−y² − (dxz + dyz)/2 − dz² is +0.02, with z along the axis of Vzz. These counts move charge from anions to cations, so they compare only between sites with like neighbours, and to about 0.03 electron. A positive imbalance makes Vzz more positive, but uneven p orbitals, which aren't counted, often outweigh it.", "The isomer shift is against Ir metal, from the density at the nucleus by a straight line that is fitted to the measured shifts of 7 sites. So few sites make the known error itself unsure, and five of them are complex ions, which we calculated in salts of our own choice."]}, "run_times": {"this_property": ["r²SCAN single point with electric field gradients (17 atoms, 684 k-points): 5.0 min on 4 vCPUs (Intel Xeon).", "r²SCAN single point with electric field gradients on a coarser k-mesh as a check (17 atoms, 375 k-points): 4.6 min on 4 vCPUs (Intel Xeon).", "r²SCAN single point (17 atoms, 375 k-points): 69 s on 4 vCPUs (Intel Xeon).", "Together these used 43 vCPU-minutes."]}}